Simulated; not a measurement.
{"formula": "C6H4N2O7", "space_group": "P2_1", "property": "refractive index and optical absorption", "method": {"name": "r²SCAN+rVV10 by independent particles, moved to HSE06's gap, without excitons, local fields, phonons or spin–orbit coupling", "program": "dft", "known_error": "In our tests on three crystals of molecules or rare-gas atoms the refractive index was 6 to 9% too high, partly because their relaxed cells are denser than the measured ones."}, "notes": ["Local fields, which are strong in a molecule or a molecular ion, would lower the index most along its bonds, and can halve the birefringence, though they hardly changed a carbonate's.", "The onsets rest on HSE06's gap, which is too narrow in such crystals, and leave out excitons, which lower a real edge and so take back much of that error, or reverse it. In our two tests, that gap lay 0.3 and 0.4 eV above the measured edge of absorption.", "Coordinates of k are in the reciprocal axes of the conventional cell.", "The remaining notes are on the crystal's structure and ground state.", "In a crystal of molecules, the gap in r²SCAN+rVV10 was typically 35 to 45% narrower than by G₀W₀ in our tests."], "structure": {"cell": {"a": 6.384, "b": 4.774, "c": 11.51, "beta": 92.25}, "sites": [["C", "2a", 0.0629, 0, 0.3616], ["C", "2a", 0.0872, 0.3757, 0.2128], ["C", "2a", 0.115, 0.7987, 0.8305], ["C", "2a", 0.1346, 0.433, 0.6822], ["C", "2a", 0.1761, 0.2243, 0.3102], ["C", "2a", 0.2229, 0.5714, 0.7781], ["H", "2a", 0.2211, 0.2643, 0.6436], ["H", "2a", 0.2843, 0.9129, 0.4694], ["H", "2a", 0.3284, 0.595, 0.2084], ["H", "2a", 0.4441, 0.5915, 0.8901], ["O", "2a", 0.1291, 0.1485, 0.9684], ["O", "2a", 0.1404, 0.8474, 0.4491], ["O", "2a", 0.19, 0.5791, 0.1647], ["O", "2a", 0.3866, 0.8574, 0.9645], ["O", "2a", 0.408, 0.4828, 0.8174], ["O", "2a", 0.456, 0.1627, 0.4383], ["O", "2a", 0.4738, 0.4967, 0.3131], ["N", "2a", 0.2115, 0.9443, 0.926], ["N", "2a", 0.3746, 0.2967, 0.3554]], "relaxed_in": "r²SCAN+rVV10", "starting_structure": "a measured one from the Crystallography Open Database"}, "values": {"refractive_index_at_long_wavelengths": 1.98, "electronic_permittivity": 3.93, "refractive_index_at_589_nm": 2.13, "refractive_index_at_589_nm_by_polarisation": {"at 32° from c": 1.8, "along b": 1.93, "at 35° from a": 2.58}, "birefringence_at_long_wavelengths": 0.581, "birefringence_at_589_nm": 0.781, "abbe_number": 7.3, "onset_of_direct_absorption_at_1_per_μm_eV": 3.1, "onset_above_band_gap_eV": 0.01, "onset_of_direct_absorption_at_10_per_μm_eV": 3.11, "direct_absorption_at_589_nm_per_μm": 0, "efficiency_of_an_ideal_solar_cell_0.5_μm_thick_by_direct_absorption_percent": 3.5}, "ground_state": {"method": "r²SCAN+rVV10", "program": "dft", "energy_above_hull_meV_per_atom": 500, "magnetic_order": "none"}, "notes_on_the_results": {"notes": ["Every transition is moved up by 0.77 eV, which makes the least direct gap 3.10 eV, as in HSE06. That is also its band gap, to within 0.02 eV.", "The transition across r²SCAN+rVV10's least direct gap, at a point near k = (0, 0.43, 0.44), is weak: its Kane energy 2|p|²/m is 0.43 eV, as a mean over polarisations. Several states lie at each end, and the Kane energy is summed over those at one end. The first transition at that point whose mean Kane energy is 1 eV or more lies 0.55 eV higher. But absorption is strong just above that gap, so the transition across the least direct gap doesn't describe the edge.", "Some polarisation reaches 1 per μm at 3.10 eV, and at 3.40 eV all of them do, a spread of 0.30 eV. The first polarisation lies at 32° from a and the last at 41° from c, 79° apart.", "Up to 10 eV, the mean ε₂, smoothed by 0.1 eV, has 5 peaks, of which the lowest in energy and the most prominent are 2.4 at 3.2 eV, 7.5 at 3.8 eV, 3.7 at 5.6 eV and 1.7 at 8.2 eV.", "Sunlight (AM1.5G) offers 1.4 mA/cm² above the band gap of 3.09 eV, of which a film 500 nm thick on a mirror, with no reflection at its front, absorbs 1.4. With only the radiative loss of a perfect absorber with that gap, a film's efficiency would be 3.5%."]}, "run_times": {"this_property": ["HSE06 single point with band energies (38 atoms, 24 k-points, bands at 6 k-points): 40 s on 16 vCPUs (AMD EPYC).", "r²SCAN+rVV10 single point with independent-particle optics (38 atoms, 48 k-points, 24-point k-mesh for the optics, 168 bands, k·p interpolation between the k-points): 32 s on 16 vCPUs (AMD EPYC).", "r²SCAN+rVV10 single point with independent-particle optics (38 atoms, 48 k-points, 1 k-point for the optics, 49 empty bands): 31 s on 16 vCPUs (AMD EPYC).", "Together these used 27 vCPU-minutes."]}}